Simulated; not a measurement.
{"film": "amorphous HfSiO₄", "guest": "Cr", "charge": "+2", "method": "Plane-wave PAW DFT in our DFT code, at Γ, in fixed periodic cells with one added atom of the guest. Many starts were proposed by a learned potential, and r²SCAN found every structure here, with a cutoff of 330 eV, coarse grids and a held total spin. Energies are single points at those structures, with a free spin and the program's search for lower electronic states, in r²SCAN, r²SCAN+rVV10 and PBEsol at 570 eV, and in HSE06 and DD-PBE0 at 510 eV. (The cutoffs are smooth, and the program's warnings quote their upper ends, 10% higher.) Another method may prefer another site, spin or path than r²SCAN's. DD-PBE0 is PBE0 with 1/ε∞ of exact exchange, here 0.33. A full shell with a wide gap was tested for a magnetic state only in r²SCAN. There is no spin–orbit coupling, and no thermal or zero-point term. A cell's highest filled and lowest empty Kohn–Sham levels are given where they lie at the guest, shifted for its images, which can put them outside the gap.", "cells": "The film is modelled by 6 periodic cells, with no surface, which were chosen from 8 for a low energy, a wide gap and few dangling bonds. First the learned potential PET-MAD-S 1.6 quenched them from the melt at a median rate of about 70 K/ps, with springs to keep hot anions from pairing. r²SCAN, in an earlier build of our DFT code, then aged each by keeping whichever of over 100 local disturbances lowered it, and r²SCAN+rVV10 relaxed it to zero stress. This record uses 3 of them.", "check_against_measurements": "This film and charge haven't been checked. In the method's main check, which it missed, singly charged ions' barriers in SiO₂ and As₂Se₃ were about a quarter too low. Six looser comparisons were from 56% too low to 31% too high, and four disputed or doubtful measurements were missed by factors of 2 to 9.", "known_errors": "Cells' barriers scatter by a median 21% of their mean. A missed chain leaves a barrier too high, and a missed site too low. Searched twice as hard from another seed, 11 barriers under 2.8 eV moved by a mean of 7% (37% at worst). Higher ones are usually too high: 11 moved by a mean of 12% (39% at worst), mostly downwards. The RPA, at r²SCAN's structures, differed from 113 full shells' barriers by a mean of 4%, and VASP's r²SCAN from 14 barriers by 1%. In cells four times as large, 9 barriers at charge +1 moved by a mean of 1.4%, and 3 other saddles weren't found again. Real films have rarer and deeper traps, and other defects, than a few small cells do.", "film_alone": {"atoms_in_a_cell": {"Hf": 18, "O": 72, "Si": 18}, "density_g_per_cm3": 5.52, "r²SCAN_permittivity_at_Γ_as_a_median_of_three_cells": {"static": 8.7, "optical": 3.03}, "gap_at_Γ_eV": {"r²SCAN": 4.81, "r²SCAN+rVV10": 4.77, "PBEsol": 4.25, "HSE06": 5.96, "DD-PBE0": 7.52}}, "definitions": "A cell's barrier is the highest top on the lowest chain of hops found that takes the guest from its lowest site to a site at least 10 Å away, and counts from the lowest site. The search, in r²SCAN, pulled the guest from the low sites in many directions, ran elastic bands between some of them, converged the saddles that mattered, and relaxed to both sides of each. The other methods were run only at the first site and r²SCAN's one or two highest tops, so they can miss their own highest. It's that atom's own barrier, with no field and no other defect. The charge is the whole cell's, and the barrier has no correction for its images. The film's strain energy is that of its atoms as they stand, with the guest taken away, over the untouched film. Its lasting change compares the last site with the first, each emptied and relaxed. Two of the film's atoms count as bonded up to 0.33 Å over their covalent radii's sum, unless both are Si, Ge, B or P and they share two or more N, O or C neighbours. A bond is listed as broken or made only if their distance also changes by over 0.5 Å, and a metal's contacts with metals, Si or Ge aren't listed.", "this_charge's_mean_energy_over_the_stablest_at_mid-gap_eV": {"r²SCAN": 0.0, "HSE06": 0.0}, "mean_barrier_eV": {"r²SCAN": 1.89, "r²SCAN+rVV10": 1.89, "PBEsol": 1.75, "HSE06": 1.9, "DD-PBE0": 1.93}, "methods_spread_percent_of_r²SCAN's": 10, "methods_agree_on_the_cells'_order": false, "rates": {"about": "log₁₀ of the rate a second of such a move, from each method's mean barrier, with an assumed prefactor of 10¹³ a second, no field, and the film and the charge unchanged. An error of 0.2 eV is 1.5 powers of ten at 400 °C.", "100 °C": {"r²SCAN": -12.5, "r²SCAN+rVV10": -12.5, "PBEsol": -10.6, "HSE06": -12.7, "DD-PBE0": -13.1, "r²SCAN's_slowest_and_fastest_cells": [-14.8, -10.9]}, "400 °C": {"r²SCAN": -1.2, "r²SCAN+rVV10": -1.2, "PBEsol": -0.1, "HSE06": -1.2, "DD-PBE0": -1.4, "r²SCAN's_slowest_and_fastest_cells": [-2.4, -0.2]}}, "by_cell": {"cell 1": {"search": "238 pulls and 9 bands met 108 sites and 29 converged saddles, in 8,723 force calls, of which the last 4,148 gained little or nothing.", "barrier_eV": {"r²SCAN": 2.06, "r²SCAN+rVV10": 2.06, "PBEsol": 1.69, "HSE06": 2.12, "DD-PBE0": 2.19}, "r²SCAN": {"lowest_site": {"film's_bonds_changed": {"broken": {"Hf–O": 1, "Si–O": 1}, "made": {"Hf–O": 1}}, "neighbours_Å": "O 1.99, O 2.01, O 2.13, O 2.23", "guest's_Bader_charge_e": 1.51, "cell's_moment_μB": 4.0, "guest's_Hirshfeld_moment_μB": 3.73, "highest_filled_level": {"over_the_film's_valence_edge_eV": 0.63, "share_on_the_guest": 0.88}, "lowest_empty_level": {"over_the_film's_valence_edge_eV": 3.19, "share_on_the_guest": 0.77}, "film's_strain_energy_eV": 1.96, "atoms_within_3.6_Å_of_the_guest_xyz": "O 1.98 -0.08 -0.24; O 0.48 -1.38 1.38; O -0.09 0.66 -2.02; O -2.19 0.06 0.43; O 0.48 1.86 2.30; O 0.96 -1.82 -2.32; Si 0.07 -0.68 -3.03; Hf 2.57 -1.58 1.13; Si -0.57 -2.21 2.35; O -2.27 1.89 -1.45; Si -1.12 1.85 -2.56; Si -3.19 0.79 -0.72; Si 3.20 0.74 -0.99; O -1.86 -1.28 2.66; Si -2.97 -0.44 1.89; O 2.55 0.04 2.52"}, "highest_top": {"distance_from_the_lowest_site_Å": 4.4, "film's_bonds_changed_since_then": {"broken": {"Hf–O": 1}, "made": {"Hf–O": 1}}, "neighbours_Å": "O 1.94, O 2.00, O 2.00, O 2.24, O 2.57", "guest's_Bader_charge_e": 1.43, "cell's_moment_μB": 4.0, "guest's_Hirshfeld_moment_μB": 3.55, "highest_filled_level": {"over_the_film's_valence_edge_eV": 1.05, "share_on_the_guest": 0.79}, "lowest_empty_level": {"over_the_film's_valence_edge_eV": 3.16, "share_on_the_guest": 0.7}, "film's_strain_energy_eV": 2.3, "atoms_within_3.6_Å_of_the_guest_xyz": "O 0.61 -1.29 -1.32; O -1.94 0.33 -0.35; O 1.89 0.55 0.32; O -0.31 2.20 -0.27; Si -1.65 1.73 0.54; O -1.00 1.32 1.97; O -0.98 -1.17 2.42; Si -0.34 0.20 2.96; Si 2.46 -0.18 1.72; O 1.26 0.05 2.74; Hf 2.62 -0.98 -1.13; Si -0.42 -2.57 -1.58; O -0.90 -2.92 -0.09; Hf 1.64 2.43 -0.93; O 2.30 0.81 -2.29; O 2.84 -1.61 0.98; O -1.73 -1.93 -2.35"}, "hops": [{"top_eV": 1.96, "neighbours_at_the_top_Å": "O 1.93, O 2.06, O 2.06", "next_site_eV": 1.63, "neighbours_there_Å": "O 2.01, O 2.04, O 2.09, O 2.13", "guest_moves_Å": 2.7, "film's_largest_move_Å": 0.4}, {"top_eV": 1.94, "neighbours_at_the_top_Å": "O 2.03, O 2.05, O 2.15, O 2.20", "next_site_eV": 1.6, "neighbours_there_Å": "O 1.95, O 2.02, O 2.10, O 2.10", "guest_moves_Å": 1.3, "film's_largest_move_Å": 0.6}, {"top_eV": 2.06, "neighbours_at_the_top_Å": "O 1.94, O 2.00, O 2.00, O 2.24, O 2.57", "next_site_eV": 1.14, "neighbours_there_Å": "O 1.98, O 2.02, O 2.07, O 2.07", "guest_moves_Å": 2.9, "film's_largest_move_Å": 0.4, "lesser_sites_passed": 1}, {"top_eV": 1.4, "neighbours_at_the_top_Å": "O 1.98, O 2.03, O 2.07, O 2.19, O 2.62", "next_site_eV": 1.15, "neighbours_there_Å": "O 2.02, O 2.05, O 2.09, O 2.17, O 2.44", "guest_moves_Å": 1.8, "film's_largest_move_Å": 0.4}, {"top_eV": 1.36, "neighbours_at_the_top_Å": "O 2.07, O 2.10, O 2.11, O 2.14", "next_site_eV": 0.35, "neighbours_there_Å": "O 1.98, O 2.17, O 2.17, O 2.32, O 2.36", "guest_moves_Å": 2.7, "film's_largest_move_Å": 0.9, "lesser_sites_passed": 1}, {"top_eV": 0.84, "neighbours_at_the_top_Å": "O 2.00, O 2.01, O 2.21, O 2.39, O 2.51", "next_site_eV": 0.48, "neighbours_there_Å": "O 1.99, O 2.00, O 2.10, O 2.12", "guest_moves_Å": 1.7, "film's_largest_move_Å": 0.5}], "film's_bonds_changed_at_the_end": {"broken": {"Hf–O": 2}, "made": {"Hf–O": 2}}, "lasting_change_in_the_film_eV": -0.04}}, "cell 2": {"search": "287 pulls and 10 bands met 85 sites and 22 converged saddles, in 8,355 force calls, of which the last 3,866 gained little or nothing.", "barrier_eV": {"r²SCAN": 1.77, "r²SCAN+rVV10": 1.75, "PBEsol": 1.73, "HSE06": 1.8, "DD-PBE0": 1.79}, "r²SCAN": {"lowest_site": {"film's_bonds_changed": {"broken": {"Hf–O": 3}, "made": {"Hf–O": 2}}, "neighbours_Å": "O 2.02, O 2.05, O 2.14, O 2.24", "guest's_Bader_charge_e": 1.49, "cell's_moment_μB": 4.0, "guest's_Hirshfeld_moment_μB": 3.76, "highest_filled_level": {"over_the_film's_valence_edge_eV": 0.78, "share_on_the_guest": 0.9}, "lowest_empty_level": {"over_the_film's_valence_edge_eV": 3.47, "share_on_the_guest": 0.74}, "film's_strain_energy_eV": 2.74, "atoms_within_3.6_Å_of_the_guest_xyz": "O -1.23 1.35 -0.87; O -1.75 -0.71 0.81; O 1.59 0.90 -1.11; O 1.39 -1.25 1.24; O -0.28 0.04 -2.91; Si -1.50 1.08 -2.47; Hf -3.06 0.88 0.02; O -1.42 -2.40 -1.63; Si 2.76 1.68 -0.25; O 3.03 0.78 1.09; Si 0.92 -2.76 1.76; Si 3.00 -0.76 1.47"}, "highest_top": {"distance_from_the_lowest_site_Å": 5.9, "film's_bonds_changed_since_then": {"broken": {"Hf–O": 2}, "made": {"Hf–O": 3}}, "neighbours_Å": "O 1.98, O 2.02, O 2.37, O 2.40, O 2.61, O 2.63", "guest's_Bader_charge_e": 1.45, "cell's_moment_μB": 4.0, "guest's_Hirshfeld_moment_μB": 3.67, "highest_filled_level": {"over_the_film's_valence_edge_eV": 1.04, "share_on_the_guest": 0.83}, "lowest_empty_level": {"over_the_film's_valence_edge_eV": 2.62, "share_on_the_guest": 0.73}, "film's_strain_energy_eV": 2.65, "atoms_within_3.6_Å_of_the_guest_xyz": "O -1.26 0.80 -1.29; O 1.26 0.98 -1.24; O -0.93 -2.17 0.18; O 1.04 -1.65 -1.39; O 2.36 0.26 1.08; O -2.52 -0.30 0.69; Hf 2.71 -0.47 -0.69; Si -2.79 0.58 -0.67; Hf 0.05 2.31 -1.97; O -0.69 2.96 0.28; O -0.28 1.79 2.51; Si -2.30 -1.89 0.99; Hf 0.78 -3.25 -0.07; O 0.53 -0.63 3.35"}, "hops": [{"top_eV": 1.31, "neighbours_at_the_top_Å": "O 1.94, O 2.08, O 2.33, O 2.49", "next_site_eV": 0.25, "neighbours_there_Å": "O 1.97, O 1.98, O 2.02, O 2.18", "guest_moves_Å": 3.3, "film's_largest_move_Å": 0.7, "lesser_sites_passed": 1}, {"top_eV": 0.79, "neighbours_at_the_top_Å": "O 1.95, O 2.13, O 2.28, O 2.33, O 2.48", "next_site_eV": 0.25, "neighbours_there_Å": "O 1.97, O 2.02, O 2.09, O 2.11", "guest_moves_Å": 2.5, "film's_largest_move_Å": 0.5, "lesser_sites_passed": 1}, {"top_eV": 1.62, "neighbours_at_the_top_Å": "O 1.91, O 1.96, O 2.26, O 2.32, O 2.47, Si 2.54", "next_site_eV": 1.09, "neighbours_there_Å": "O 2.00, O 2.01, O 2.07, O 2.24, O 2.62", "guest_moves_Å": 2.4, "film's_largest_move_Å": 0.6}, {"top_eV": 1.77, "neighbours_at_the_top_Å": "O 1.98, O 2.02, O 2.37, O 2.40, O 2.61, O 2.63", "next_site_eV": 0.75, "neighbours_there_Å": "O 1.91, O 1.96, O 2.02, O 2.07", "guest_moves_Å": 2.2, "film's_largest_move_Å": 0.7}, {"top_eV": 1.33, "neighbours_at_the_top_Å": "O 2.06, O 2.07, O 2.11, O 2.61", "next_site_eV": 0.78, "neighbours_there_Å": "O 2.07, O 2.08, O 2.08, O 2.10", "guest_moves_Å": 2.5, "film's_largest_move_Å": 1.0, "lesser_sites_passed": 3}, {"top_eV": 1.74, "neighbours_at_the_top_Å": "O 1.96, O 2.15, O 2.31, O 2.33", "next_site_eV": 1.45, "neighbours_there_Å": "O 1.96, O 2.12, O 2.13, O 2.57", "guest_moves_Å": 3.3, "film's_largest_move_Å": 1.0, "lesser_sites_passed": 2}], "film's_bonds_changed_at_the_end": {"broken": {"Hf–O": 2}, "made": {"Hf–O": 3}}, "lasting_change_in_the_film_eV": 0.0}}, "cell 3": {"search": "230 pulls and 13 bands met 77 sites and 19 converged saddles, in 8,070 force calls, of which the last 4,309 gained little or nothing.", "barrier_eV": {"r²SCAN": 1.83, "r²SCAN+rVV10": 1.85, "PBEsol": 1.82, "HSE06": 1.78, "DD-PBE0": 1.82}, "r²SCAN": {"lowest_site": {"film's_bonds_changed": {"made": {"Hf–O": 1}}, "neighbours_Å": "O 2.05, O 2.07, O 2.11, O 2.23, O 2.31", "guest's_Bader_charge_e": 1.5, "cell's_moment_μB": 4.0, "guest's_Hirshfeld_moment_μB": 3.66, "highest_filled_level": {"over_the_film's_valence_edge_eV": 1.67, "share_on_the_guest": 0.8}, "lowest_empty_level": {"over_the_film's_valence_edge_eV": 3.62, "share_on_the_guest": 0.73}, "film's_strain_energy_eV": 2.77, "atoms_within_3.6_Å_of_the_guest_xyz": "O -0.35 1.22 -1.61; O -1.63 -1.18 -0.47; O 1.07 1.73 0.56; O 0.39 -1.63 1.47; O 0.79 -1.41 -1.65; O -2.93 0.79 0.76; Hf 0.09 3.07 -0.71; Si -3.10 -0.60 -0.05; Hf -0.86 -2.54 -1.86; Si 2.68 1.69 0.91; O 3.04 0.14 1.28; Hf 0.21 0.29 -3.30; O 2.17 0.60 -2.59; Si 1.51 -2.82 1.58"}, "highest_top": {"distance_from_the_lowest_site_Å": 7.4, "film's_bonds_changed_since_then": {"broken": {"Hf–O": 1}}, "neighbours_Å": "O 1.93, O 2.03, O 2.26", "guest's_Bader_charge_e": 1.51, "cell's_moment_μB": 4.0, "guest's_Hirshfeld_moment_μB": 3.76, "highest_filled_level": {"over_the_film's_valence_edge_eV": -0.2, "share_on_the_guest": 0.84}, "lowest_empty_level": {"over_the_film's_valence_edge_eV": 1.59, "share_on_the_guest": 0.78}, "film's_strain_energy_eV": 2.03, "atoms_within_3.6_Å_of_the_guest_xyz": "O 1.62 -0.84 0.62; O -1.94 0.61 -0.01; O -0.77 0.03 -2.12; Si -2.42 0.01 -1.51; O 0.37 0.29 2.83; Si -1.95 2.20 0.52; O -1.09 2.19 1.90; O -1.06 2.91 -0.61; O 2.88 0.67 -1.34; Si -1.04 1.04 3.06; O -2.17 -0.02 2.70; O -2.79 -1.51 -1.40; Hf 1.57 -3.04 0.77"}, "hops": [{"top_eV": 0.93, "neighbours_at_the_top_Å": "O 1.94, O 2.02, O 2.05, O 2.59", "next_site_eV": 0.57, "neighbours_there_Å": "O 1.96, O 2.00, O 2.04, O 2.04", "guest_moves_Å": 2.4, "film's_largest_move_Å": 0.9, "lesser_sites_passed": 1}, {"top_eV": 1.24, "top_is": "the highest point of a pull or a band, as no saddle converged", "neighbours_at_the_top_Å": "O 1.94, O 2.10, O 2.11, O 2.62, O 2.63", "next_site_eV": 0.14, "neighbours_there_Å": "O 2.01, O 2.05, O 2.10, O 2.11", "guest_moves_Å": 2.8, "film's_largest_move_Å": 1.0, "lesser_sites_passed": 1}, {"top_eV": 0.55, "top_is": "the highest point of a pull or a band, as no saddle converged", "neighbours_at_the_top_Å": "O 2.05, O 2.07, O 2.21, O 2.36", "next_site_eV": 0.06, "neighbours_there_Å": "O 2.03, O 2.12, O 2.12, O 2.14", "guest_moves_Å": 0.2, "film's_largest_move_Å": 0.8}, {"top_eV": 1.83, "neighbours_at_the_top_Å": "O 1.93, O 2.03, O 2.26", "next_site_eV": 0.84, "neighbours_there_Å": "O 2.00, O 2.02, O 2.13, O 2.29", "guest_moves_Å": 4.8, "film's_largest_move_Å": 0.6, "lesser_sites_passed": 5}, {"top_eV": 1.66, "neighbours_at_the_top_Å": "O 1.92, O 2.38, O 2.40, O 2.49, O 2.50, O 2.52", "next_site_eV": 0.52, "neighbours_there_Å": "O 1.98, O 2.00, O 2.06, O 2.15", "guest_moves_Å": 2.8, "film's_largest_move_Å": 0.8, "lesser_sites_passed": 1}], "film's_bonds_changed_at_the_end": {"broken": {"Hf–O": 2}}, "lasting_change_in_the_film_eV": 0.0}}}, "run_times": ["further relaxations at one charge, in r²SCAN at the searches' cutoff, in our DFT code, 3 runs (109 atoms): 143 to 174 s each on one H100.", "a stretch of the search for hops, in r²SCAN at the searches' cutoff, in our DFT code, 3 runs (109 atoms): 2,041 to 2,278 s each on one H100.", "bands that could complete a lower chain, in r²SCAN at the searches' cutoff, in our DFT code, 2 runs (109 atoms): 37 to 121 s each on one H100.", "single points in r²SCAN, with the search for lower states, in our DFT code, 10 runs (108 to 109 atoms): 195 to 962 s each on 8 vCPUs (AMD EPYC 9755).", "single points in r²SCAN, then r²SCAN+rVV10, then PBEsol, with the search for lower states, in our DFT code, 9 runs (109 atoms): 253 to 396 s each on 8 vCPUs (AMD EPYC 9755).", "single points in HSE06, then DD-PBE0, with the search for lower states, in our DFT code, 9 runs (109 atoms): 37 to 45 s each on one H100.", "relaxations of the film with the guest taken out, in r²SCAN at the searches' cutoff, in our DFT code, 3 runs (108 atoms): 241 to 421 s each on 4 vCPUs (AMD EPYC 9755)."]}